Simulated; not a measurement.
{"formula": "CdF2", "space_group": "Fm-3m", "property": "the cohesive energy, and the share of it that comes from correlation", "method": {"name": "AFQMC on cohesion, starting from the crystal as relaxed in r²SCAN", "program": "Our DFT code; VASP 6.6.1", "as_run": ["Our DFT code calculated the energy by auxiliary-field quantum Monte Carlo (AFQMC) for the structure that r²SCAN relaxed, in a supercell of 6 atoms at one k-point, with a basis made from PBEsol's orbitals. VASP carried it to the infinite crystal by the random-phase approximation (RPA) on Hartree–Fock orbitals."], "by_quantity": ["cohesive energy: AFQMC"], "in_general": "Auxiliary-field quantum Monte Carlo (AFQMC), without a constraint, in a supercell of up to 168 electrons, carried to the infinite crystal by Hartree–Fock and the random-phase approximation (RPA). It leaves out vibrations and spin–orbit coupling. Our DFT code does the random walk, with harder atomic datasets than a ground state's, at their own cutoff. VASP gives Hartree–Fock and the RPA. Our own scripts choose the supercells, extrapolate in the basis and the k-mesh, and add the parts.", "caveats": ["The error is judged from tests against measurements, the walk's noise and the supercell's shape."]}, "notes": ["Our DFT code calculated the energy by auxiliary-field quantum Monte Carlo (AFQMC) for the structure that r²SCAN relaxed, in a supercell of 6 atoms at one k-point, with a basis made from PBEsol's orbitals. VASP carried it to the infinite crystal by the random-phase approximation (RPA) on Hartree–Fock orbitals.", "The error is judged from tests against measurements, the walk's noise and the supercell's shape. Much of it cancels between two forms of one formula, whose corrections have differed by about 0.02 eV per atom in our runs. The walk had 169 orbitals, and was carried to a complete basis by walking with more for each electron in a cell of 3 atoms."], "caution": "Some of these results are doubtful; see the notes after them.", "values": {"cohesive_energy_by_AFQMC_in_eV_per_atom": 3.44, "correction_by_AFQMC_to_the_cohesive_energy_in_eV_per_atom": 0, "share_of_the_cohesive_energy_that_comes_from_correlation_in_%": 32}, "structure": {"cell": {"a": 5.388}, "sites": [["Cd", "4a", 0, 0, 0], ["F", "8c", 0.25, 0.25, 0.25]], "relaxed_in": "r²SCAN", "starting_structure": "a measured one from the Crystallography Open Database"}, "notes_on_the_results": {"notes": ["Cohesive energy by AFQMC: 3.44 ± 0.08 eV per atom, from free atoms that are calculated in the same way, without zero-point motion.", "r²SCAN itself gives 3.44 eV per atom, so the correction by AFQMC is 0.00 ± 0.08.", "That correction is no more than its error, so it doesn't settle whether the two methods disagree.", "On the same structure, Hartree–Fock gives 2.35 eV per atom, and with the RPA's correlation on its orbitals it gives 3.14. The walk adds 0.30 to that, since the RPA overstates the free atoms' correlation more than the crystal's. So correlation gives 32 ± 2% of the cohesive energy."], "on_the_method": {"uncertainty_of_the_calculation": {"cohesive energy": "0.08 eV per atom"}}}, "run_times": {"this_calculation": ["Our DFT code, PBEsol ground state (3 atoms, 80 k-points): 1 s on 4 vCPUs (Intel Xeon).", "Our DFT code, free-projection AFQMC energy with its PBEsol orbitals (6 atoms, 1 k-point, 52 correlated electrons, 169 orbitals, statistical error of 1.0 meV per atom): 3.1 min on 32 vCPUs (Intel Xeon).", "Our DFT code, free-projection AFQMC energy with its PBEsol orbitals, 3 runs (3 atoms, 1 k-point, 26 correlated electrons): from 2.1 min (85 orbitals, statistical error of 1.5 meV per atom) to 35 min (299 orbitals, statistical error of 2.0 meV per atom) on 16 vCPUs (Intel Xeon), summing to 46 min."]}}